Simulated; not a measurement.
{"formula": "MgCrP2O7", "space_group": "P-1", "property": "effective masses", "method": {"name": "r²SCAN+U without spin–orbit coupling or phonons, as the bare bands' conductivity masses, averaged over each edge's carriers at 300 K", "program": "The DFT code and BoltzTraP2 26.3.1"}, "notes": ["A carrier's mass is the harmonic mean over directions.", "The distance to the next band is the least at one k-point, among the states within 0.1 eV of the edge.", "The moments are held in their order, which a real crystal may have lost at 300 K. Another order, even of nearly the same energy, can halve or double a heavy mass.", "Values are capped at 50 mₑ. A heavier mass is only rough, and the interpolation's noise can make it far too light.", "These masses can depend strongly on the U, and with the same U two codes differed by a quarter in one of our tests. Real carriers in such a crystal may hop as small polarons, which are left out.", "Coordinates of k are in the reciprocal axes of the conventional cell.", "The remaining notes are on the crystal's structure and ground state.", "In our tests on oxides, the gap in r²SCAN with a U missed measured ones by 0.5 eV on average, and was about as often too wide as too narrow.", "r²SCAN+U can choose the wrong magnetic order, or give one to a crystal that really has none."], "caution": "Some of these results are doubtful; see the notes after them.", "values": {"electron_mass_mₑ": 3.8, "electron_masses_by_direction_mₑ": {"at 7° from a": 2.0, "at 15° from b": 3.6, "normal to the ab plane": "over 50"}, "electron_density_of_states_mass_mₑ": 6.3, "effective_density_of_conduction_states_at_300_K_per_cm3": 4e+20, "conduction_bottom_at": "zone-boundary point k = (0, 0, 0.5)", "distance_to_the_next_conduction_band_of_its_spin_eV": 0.42, "hole_mass_mₑ": 33, "hole_masses_by_direction_mₑ": {"at 6° from [01−1]": 17, "at 13° from a": 33, "at 16° from [011]": "over 50"}, "hole_density_of_states_mass_mₑ": 18, "effective_density_of_valence_states_at_300_K_per_cm3": 1.9e+21, "valence_top_at": "zone-boundary point k = (0.5, 0.5, 0)", "distance_to_the_next_valence_band_of_its_spin_eV": 0.5}, "structure": {"cell": {"a": 6.268, "b": 6.345, "c": 7.19, "alpha": 69.78, "beta": 74.92, "gamma": 81.34}, "sites": [["Mg", "2i", 0.0658, 0.2118, 0.3077], ["Cr", "2i", 0.3218, 0.409, 0.7234], ["P", "2i", 0.1691, 0.7107, 0.2659], ["P", "2i", 0.3877, 0.8635, 0.8201], ["O", "2i", 0.0094, 0.5575, 0.2537], ["O", "2i", 0.0551, 0.8694, 0.3852], ["O", "2i", 0.2462, 0.7183, 0.7716], ["O", "2i", 0.256, 0.8755, 0.0446], ["O", "2i", 0.3743, 0.1051, 0.6884], ["O", "2i", 0.3548, 0.564, 0.3537], ["O", "2i", 0.3825, 0.2387, 0.1619]], "relaxed_in": "r²SCAN+U (U = 1 eV on Cr)", "starting_structure": "a calculated one from the Materials Project"}, "ground_state": {"method": "r²SCAN+U", "program": "dft", "energy_above_hull_meV_per_atom": 41, "magnetic_order": "antiferromagnetic"}, "notes_on_the_results": {"notes": ["Electrons, whose edge lies at the zone-boundary point k = (0, 0, 0.5): 1.99 mₑ at 7° from a, 3.61 at 15° from b and 2600 normal to the ab plane, with a harmonic mean of 3.84. Their density-of-states mass, with all bands and valleys, is 6.30 mₑ. At the edge's own wavevector, the next band of its spin lies 1.23 eV higher. Among the states within 0.1 eV of the edge, that vertical distance falls to about 0.42 eV.", "Holes, whose edge lies at the zone-boundary point k = (0.5, 0.5, 0): 16.6 mₑ at 6° from [01−1], 33.4 at 13° from a and 850 at 16° from [011], with a harmonic mean of 32.8. Their density-of-states mass, with all bands and valleys, is 18.2 mₑ. At the edge's own wavevector, the next band of its spin lies 0.64 eV lower. Among the states within 0.1 eV of the edge, that vertical distance falls to about 0.50 eV.", "HSE06 puts the conduction bottom at Γ, so the electrons' masses may differ from these.", "The remaining notes are on the crystal's structure and ground state.", "Another structure of this formula, one from the Materials Project in space group P-1 too but with its atoms arranged differently, lies 30 meV per atom below the crystal."], "on_the_method": {"known_error": "We have no test on magnets or on bands as narrow as its electrons' and holes', whose masses depend strongly on the functional and the U, and whose real carriers often hop as small polarons."}}, "run_times": {"this_property": ["r²SCAN+U single point with band energies, 4 runs (22 atoms, 168 k-points, spin-polarised): from 58 s (bands at 123 k-points) to 2.3 min (bands at 320 k-points) on 16 vCPUs (AMD EPYC), summing to 6.4 min.", "BoltzTraP2, band interpolation and Boltzmann transport (22 atoms, 6 bands, 389 irreducible k-points): 5 s on 4 vCPUs (AMD EPYC).", "Together these used 1.7 vCPU-hours."]}}